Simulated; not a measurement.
{"formula": "KRh2Se4", "space_group": "P2/m", "property": "relaxed structure and formation energy", "method": {"name": "r²SCAN+rVV10", "program": "dft"}, "notes": ["A learned potential took the relaxation's first steps, and DFT finished it. No distortion of lower symmetry was looked for, except any that an order of spins or orbitals brings, so the crystal may be unstable against one.", "The hull is built from a list of measured and predicted phases of these elements, in the same method. Most of those were relaxed by a learned potential and then loosely by DFT, which in a few left the potential's cell as it was.", "In our tests the cohesive energies of 22 transition metals missed by 0.4 eV per atom on average, and a compound carries its elements' errors in proportion.", "The states at the Fermi level are averaged over about 0.1 eV.", "A label such as Rh1 counts that element's sites, in the structure's order.", "The formation energy is relative to bcc K, fcc Rh and trigonal Se.", "Our list of phases has no other structure of this formula, so none was compared."], "structure": {"cell": {"a": 6.144, "b": 3.751, "c": 7.63, "beta": 90.99}, "sites": [["K", "1a", 0, 0, 0], ["Rh", "1c", 0, 0, 0.5], ["Rh", "1h", 0.5, 0.5, 0.5], ["Se", "2m", 0.3493, 0, 0.6758], ["Se", "2n", 0.1547, 0.5, 0.3284]], "relaxed_in": "r²SCAN+rVV10", "before_relaxation": {"source": "a calculated one, made by putting other elements into a structure from the Materials Project or the Crystallography Open Database and relaxing it with the learned potential PET-OMat", "space_group": "P2/m", "cell": {"a": 6.359, "b": 3.801, "c": 7.666, "beta": 90.61}, "sites": [["K", "1a", 0, 0, 0], ["Rh", "1c", 0, 0, 0.5], ["Rh", "1h", 0.5, 0.5, 0.5], ["Se", "2m", 0.3422, 0, 0.6681], ["Se", "2n", 0.1612, 0.5, 0.3334]]}}, "values": {"formation_energy_eV_per_atom": -0.664, "energy_above_hull_meV_per_atom": 72, "cohesive_energy_eV_per_atom": 4.0, "band_gap_eV": 0.0, "states_at_fermi_level_per_eV_per_atom": 0.78, "unenhanced_sommerfeld_coefficient_mJ_per_K2_per_mol_of_atoms": 1.84, "density_g_per_cm3": 5.3, "volume_Å3_per_atom": 25.11, "magnetic_order": "none", "dimensions_of_bonding": 3, "is_polar": false, "nearest_neighbours_Å": {"Rh–Se": 2.47, "K–Se": 3.26}, "neighbours": {"K": "6 Se (4 at 3.26 and 2 at 3.30 Å)", "Rh1": "6 Se (4 at 2.49 and 2 at 2.51 Å) [RhSe₆ octahedron, angles 82 to 98°]", "Rh2": "6 Se (2 at 2.47 and 4 at 2.49 Å) [RhSe₆ octahedron, angles 82 to 98°]", "Se1": "3 Rh (2 at 2.49 and 1 at 2.51 Å) and 1 K at 3.30 Å", "Se2": "3 Rh (1 at 2.47 and 2 at 2.49 Å) and 2 K at 3.26 Å"}, "shortest_distances_of_other_pairs_Å": {"Rh–Rh": 3.6, "K–K": 3.75, "K–Rh": 3.81}, "lowest_mixture_of_other_formulas": [{"formula": "KRh4Se8", "space_group": "C2/m", "share_of_atoms": 0.619, "formation_energy_eV_per_atom": -0.652, "structure_is_by_analogy": true}, {"formula": "KRhSe2", "space_group": "R-3m", "share_of_atoms": 0.381, "formation_energy_eV_per_atom": -0.872, "structure_is_from": "Alexandria"}], "energy_above_that_mixture_meV_per_atom": 72}, "notes_on_the_results": {"notes": ["Through its 6 Se, each Rh shares edges with 6 Rh. That count leaves out K.", "No lower state came from starting with parallel or opposed spins. The first, coarse run had moments, which died in the relaxation."], "on_the_method": {"known_error": "On compounds with a large volume per atom in our tests, it missed measured formation enthalpies by 0.06 eV per atom and volumes by 1.7% on average. Its competing phases and elements may have used any of our builds. Put on one zero, their energies agreed within 0.13 meV per atom in nine of ten, but about one magnetic run in fifty ended in another state."}}, "run_times": {"relaxation_and_ground_state": ["The learned potential PET-MAD, first guess at the structure, which DFT may not use (7 atoms): 11 s on 4 vCPUs (AMD EPYC).", "r²SCAN+rVV10 single point, 3 runs (7 atoms): from 13 s (54 k-points, spin-polarised) to 16 s (200 k-points, light settings) on 4 vCPUs (Intel Xeon), summing to 42 s.", "r²SCAN+rVV10 single point, 9 runs: from 8 s (7 atoms, 192 k-points, spin-polarised, light settings) to 23 s (7 atoms, 500 k-points) on 16 vCPUs (Intel Xeon), summing to 2.2 min.", "r²SCAN+rVV10 relaxation, 2 runs (7 atoms, 200 k-points, spin-polarised, 6 steps): 17 to 39 s each on 16 vCPUs (Intel Xeon).", "r²SCAN+rVV10 single point with band energies (7 atoms, 240 k-points, bands at 347 k-points): 14 s on 16 vCPUs (Intel Xeon).", "Together these used 58 vCPU-minutes."]}}